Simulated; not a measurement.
{"material": "amorphous SiO₂/largely crystalline HfO₂ with an oxide layer of 50% Ce and 50% Dy", "family": "dipole layers between amorphous silica and largely crystalline hafnia", "design": {"dopant": "Ce", "codopant": "Dy", "share": 50}, "added_cations_1e14_per_cm2": {"Ce": 3.63, "Dy": 3.63}, "method": "Learned potentials made this structure. NEP89 quenched the two films, and PET-MAD relaxed them, and then, with every mass set to 25 u, melted the middle of the stack at 5000 K, held it at 3200 K for 4.5 ps, cooled it to 1400 K in 9 ps and then to 100 K, and relaxed it. r²SCAN in our DFT code at 500 eV (PAW, Γ point, dipole correction) then relaxed it for up to 12 steps, towards 0.12 eV/Å. Atoms tagged 0 stayed where the potentials put them, and those tagged 2 moved as one body. The undoped stacks' and crystalline oxides' values were calculated beforehand in our DFT code, with the same PAW files. A threshold shift is the vacuum step of a blank, which is the same stack with a layer of HfO₂, less this stack's. The learned potential is poor for open 4f shells, so it melted Y in place of Dy, and only the DFT relaxation tells the two apart. There Dy is trivalent, with its 4f electrons held in the core, so their levels are left out of the gap.", "check_against_measurements": "This method missed its check: for six elements, differences between mean shifts were 0.32 V off, where 0.25 was allowed and predicting no change gives 0.44. That supports a large change's direction, and not its size. The other quantities are unchecked. No measured shift was compared for Ce. Measured with Dy alone, in other stacks: about −0.25 V from a 1 nm cap, of which an unknown share reached the interface (Van Elshocht et al., Journal of Vacuum Science and Technology B 27, 209, 2009).", "limits": "There is no silicon channel, gate metal or fixed charge, and the layer was put at the interface by hand. The potentials have no explicit long-range electrostatics. PET-MAD's energies favour large dipoles more than r²SCAN's do, so it probably exaggerates differences between layers. The slab's free faces can set its gap. The melt's height is fixed by an assumed volume for each oxide, which the added thickness mostly repeats.", "note": "This is one small glass. Its step scatters from glass to glass by 0.6 to 1.2 V, depending on the layer, so only the mean of many is a prediction. A state's shares are as our DFT code divides it among the atoms, and another division would give other shares.", "caution": "Some of these results are doubtful; see the notes after them.", "zero_of_the_shifts": "The blank only adds HfO₂ to HfO₂, which should shift nothing, yet its vacuum step lies 0.26 ± 0.05 V from that of the stack with no layer, for an unknown cause. So the zero of these shifts is unsure by about that much, and those from the blank were mostly more negative than the measured ones.", "threshold_shift_of_all_cells_V": {"mean": -0.493, "standard_error": 0.064, "cells": 121, "mean_from_the_stack_with_no_layer": -0.224}, "r2SCAN": {"vacuum_step_hafnia_less_silica_eV": -0.794, "slab_gap_eV": 1.476, "highest_filled_state_shares": {"O": 0.95, "Si": 0.0, "Hf": 0.04, "Ce": 0.01, "Dy": 0.0}, "lowest_empty_state_shares": {"O": 0.03, "Si": 0.0, "Hf": 0.0, "Ce": 0.97, "Dy": 0.0}, "threshold_shift_V": -0.799, "largest_force_left_eV_per_angstrom": 2.312, "dopants": {"Ce": {"effective_coordination_number": 4.29, "oxygen_bond_angstrom": 2.196, "share_of_its_oxygens_on_Si": 0.53, "share_of_its_oxygens_on_Hf": 0.41}, "Dy": {"effective_coordination_number": 5.71, "oxygen_bond_angstrom": 2.284, "share_of_its_oxygens_on_Si": 0.55, "share_of_its_oxygens_on_Hf": 0.45}}, "Si_O_Si_bridges": 39, "oxygens_on_one_Si": 17, "O_O_bonds": 0}, "structure_from_the_learned_potentials": {"cell_angstrom": [10.5, 10.5, 29.0], "elements": "O O O Si O O Si O O Si Si Si O O Si Si O Si O Si O Si Si Si O O Si O Si O O O Si Si O O Si O O Si O O Si O O O O O O O O O O Si O Si Si O O Si O O O O O O O O Si O O O O O O O Hf Hf Hf Hf Hf Hf O Hf O Hf O O O O Hf O Hf O O O Hf O O Hf O O O O O O Hf Hf O O O O Hf Hf O O O O O O O O O O Hf O O O O O Hf Hf Hf Hf O Hf O Hf O O O O O Hf O O O Ce O O O Dy O O O O Dy O Ce Dy O Dy Ce O Ce O", "tags": "1001000010000011101111011111001000101000010000101111001100011000011101012112222121111112122211222211221111112121212121112122212122112222121212211111111111111111111111", "positions_angstrom": [[0.597, 0.862, 12.371], [1.394, 6.51, 7.388], [8.62, 4.161, 5.131], [9.72, 7.36, 10.924], [8.257, 10.079, 8.67], [5.277, 7.773, 5.603], [3.845, 8.242, 6.17], [9.301, 0.424, 6.569], [6.001, 8.853, 9.954], [4.896, 7.31, 8.881], [1.675, 0.043, 8.756], [8.517, 4.153, 8.259], [9.757, 8.275, 7.302], [2.667, 0.768, 7.719], [7.487, 9.575, 10.039], [7.042, 2.058, 11.007], [5.728, 2.263, 12.006], [6.628, 7.547, 6.456], [4.49, 6.612, 10.194], [1.99, 0.3, 11.879], [4.075, 2.267, 9.951], [7.008, 10.454, 14.181], [4.367, 3.67, 6.174], [1.162, 8.321, 13.208], [8.406, 8.372, 10.764], [9.322, 5.918, 11.588], [8.102, 4.872, 11.213], [5.53, 5.013, 14.894], [2.022, 5.938, 6.006], [6.277, 7.185, 8.023], [1.716, 6.989, 13.926], [3.202, 4.806, 6.039], [3.911, 0.792, 6.709], [8.727, 9.536, 7.22], [6.545, 2.49, 9.497], [3.847, 7.892, 7.774], [8.194, 8.751, 16.538], [3.892, 2.138, 5.751], [4.679, 3.568, 7.763], [0.535, 7.675, 8.109], [0.061, 2.708, 6.3], [8.092, 3.229, 11.511], [7.195, 4.681, 5.801], [7.486, 8.92, 6.389], [1.434, 8.998, 8.353], [0.747, 5.16, 5.289], [6.538, 9.193, 13.289], [3.81, 9.864, 5.928], [10.444, 7.108, 9.498], [7.453, 0.481, 10.899], [4.52, 7.002, 13.485], [3.317, 1.214, 12.306], [7.202, 4.192, 7.339], [10.064, 4.243, 5.95], [6.806, 5.51, 11.914], [10.02, 4.071, 15.411], [5.148, 2.332, 8.691], [7.341, 6.294, 5.74], [0.371, 0.977, 8.555], [4.128, 2.479, 11.582], [2.144, 0.048, 10.287], [2.702, 7.331, 5.416], [9.688, 4.899, 7.402], [8.979, 2.593, 8.375], [5.714, 4.137, 5.323], [9.796, 8.854, 16.894], [1.584, 0.909, 15.147], [8.176, 4.939, 9.592], [9.943, 1.676, 7.424], [10.202, 2.521, 15.969], [5.21, 1.019, 7.705], [2.366, 9.413, 12.742], [10.03, 0.728, 23.869], [7.196, 7.678, 15.909], [6.285, 1.831, 19.361], [1.281, 3.121, 21.853], [3.033, 4.538, 22.334], [1.28, 1.876, 23.441], [8.286, 7.12, 23.444], [9.865, 5.59, 18.467], [6.532, 4.54, 22.334], [6.548, 5.514, 18.676], [10.077, 1.748, 19.898], [8.151, 8.187, 19.751], [2.978, 4.289, 20.194], [2.991, 0.15, 18.424], [10.002, 7.078, 19.95], [8.292, 8.37, 21.862], [6.488, 4.224, 20.271], [1.282, 5.649, 22.054], [10.033, 9.785, 22.347], [1.284, 8.37, 21.861], [1.319, 2.89, 19.665], [1.45, 9.302, 18.162], [10.036, 8.417, 23.824], [3.032, 8.419, 23.817], [8.282, 1.874, 23.439], [3.03, 3.171, 23.809], [3.087, 6.042, 16.241], [1.872, 2.561, 16.202], [10.031, 3.17, 23.814], [4.781, 0.4, 22.05], [3.144, 1.72, 19.73], [7.894, 1.178, 13.601], [9.927, 9.573, 20.062], [6.487, 6.932, 20.103], [4.88, 8.275, 19.71], [3.134, 5.562, 18.232], [4.784, 5.653, 22.046], [3.037, 9.484, 20.23], [6.529, 3.17, 23.805], [3.681, 1.229, 16.873], [3.03, 9.787, 22.343], [10.082, 0.192, 18.416], [3.037, 5.976, 23.862], [5.033, 6.84, 17.998], [8.284, 0.397, 22.055], [8.213, 4.195, 18.392], [8.705, 4.086, 14.47], [1.217, 1.371, 18.035], [3.031, 0.73, 23.865], [8.447, 1.284, 18.088], [1.28, 0.398, 22.056], [4.779, 3.127, 21.851], [6.531, 9.788, 22.343], [6.547, 9.447, 20.313], [6.533, 5.977, 23.862], [4.784, 9.705, 18.254], [8.288, 3.121, 21.853], [8.284, 5.65, 22.05], [8.223, 2.671, 19.638], [4.71, 3.034, 19.806], [4.78, 1.876, 23.435], [4.785, 7.123, 23.441], [10.032, 5.975, 23.867], [10.033, 4.536, 22.339], [3.451, 3.118, 15.026], [1.284, 7.122, 23.445], [1.083, 4.117, 14.804], [6.534, 8.419, 23.814], [3.352, 8.818, 15.757], [4.783, 8.375, 21.858], [6.529, 0.73, 23.863], [1.338, 7.998, 19.744], [6.656, 2.641, 16.443], [3.141, 7.002, 19.733], [8.184, 6.709, 18.263], [3.104, 4.95, 14.092], [1.226, 6.598, 18.146], [5.703, 0.603, 14.925], [10.012, 5.288, 16.479], [1.377, 7.83, 16.114], [1.825, 3.89, 17.913], [0.301, 9.062, 14.361], [3.593, 3.855, 12.189], [4.822, 4.303, 18.26], [10.078, 0.731, 14.274], [8.004, 10.087, 15.507], [5.788, 7.451, 12.033], [5.036, 7.264, 15.74], [7.639, 9.292, 18.007], [3.542, 0.18, 14.729], [6.315, 0.816, 17.325], [10.278, 4.307, 20.042], [6.642, 3.374, 14.476], [0.295, 8.085, 11.865]]}, "structure_after_r2SCAN": {"cell_angstrom": [10.5, 10.5, 29.0], "elements": "O O O Si O O Si O O Si Si Si O O Si Si O Si O Si O Si Si Si O O Si O Si O O O Si Si O O Si O O Si O O Si O O O O O O O O O O Si O Si Si O O Si O O O O O O O O Si O O O O O O O Hf Hf Hf Hf Hf Hf O Hf O Hf O O O O Hf O Hf O O O Hf O O Hf O O O O O O Hf Hf O O O O Hf Hf O O O O O O O O O O Hf O O O O O Hf Hf Hf Hf O Hf O Hf O O O O O Hf O O O Ce O O O Dy O O O O Dy O Ce Dy O Dy Ce O Ce O", "tags": "1001000010000011101111011111001000101000010000101111001100011000011101012112222121111112122211222211221111112121212121112122212122112222121212211111111111111111111111", "positions_angstrom": [[0.46, 0.902, 12.131], [1.394, 6.51, 7.388], [8.62, 4.161, 5.131], [9.67, 7.292, 10.834], [8.257, 10.079, 8.67], [5.277, 7.773, 5.603], [3.845, 8.242, 6.17], [9.301, 0.424, 6.569], [5.907, 8.772, 9.892], [4.896, 7.31, 8.881], [1.675, 0.043, 8.756], [8.517, 4.153, 8.259], [9.757, 8.275, 7.302], [2.667, 0.768, 7.719], [7.419, 9.475, 9.97], [7.03, 1.942, 10.976], [5.696, 2.17, 11.957], [6.628, 7.547, 6.456], [4.498, 6.544, 10.166], [1.906, 0.381, 11.792], [4.044, 2.275, 9.908], [7.021, 10.101, 14.04], [4.367, 3.67, 6.174], [1.086, 8.398, 13.042], [8.322, 8.212, 10.582], [9.295, 5.875, 11.573], [8.136, 4.739, 11.237], [5.452, 5.121, 14.569], [2.022, 5.938, 6.006], [6.277, 7.185, 8.023], [1.687, 7.055, 13.699], [3.202, 4.806, 6.039], [3.911, 0.792, 6.709], [8.727, 9.536, 7.22], [6.542, 2.455, 9.494], [3.847, 7.892, 7.774], [8.212, 8.461, 16.269], [3.892, 2.138, 5.751], [4.679, 3.568, 7.763], [0.535, 7.675, 8.109], [0.061, 2.708, 6.3], [8.127, 3.077, 11.475], [7.195, 4.681, 5.801], [7.486, 8.92, 6.389], [1.434, 8.998, 8.353], [0.747, 5.16, 5.289], [6.924, 8.934, 12.914], [3.81, 9.864, 5.928], [10.452, 7.004, 9.452], [7.373, 0.366, 10.85], [4.473, 7.401, 13.488], [3.209, 1.321, 12.26], [7.202, 4.192, 7.339], [10.064, 4.243, 5.95], [6.806, 5.261, 11.975], [9.977, 4.066, 15.019], [5.148, 2.332, 8.691], [7.341, 6.294, 5.74], [0.371, 0.977, 8.555], [4.119, 2.502, 11.516], [2.209, 0.054, 10.249], [2.702, 7.331, 5.416], [9.688, 4.899, 7.402], [8.979, 2.593, 8.375], [5.714, 4.137, 5.323], [9.71, 7.884, 16.422], [1.51, 0.974, 14.71], [8.151, 4.88, 9.621], [9.943, 1.676, 7.424], [10.1, 2.512, 15.555], [5.21, 1.019, 7.705], [2.292, 9.499, 12.644], [9.902, 0.534, 23.522], [6.918, 7.628, 15.829], [6.212, 1.704, 19.002], [1.153, 2.927, 21.506], [2.905, 4.344, 21.988], [1.152, 1.682, 23.094], [8.158, 6.926, 23.097], [9.697, 5.48, 18.103], [6.404, 4.345, 21.987], [6.379, 5.389, 18.365], [9.982, 1.516, 19.654], [8.051, 8.011, 19.473], [2.842, 4.064, 19.859], [2.833, -0.178, 17.796], [9.861, 6.863, 19.651], [8.164, 8.176, 21.515], [6.405, 4.047, 19.916], [1.154, 5.455, 21.707], [9.905, 9.59, 22.0], [1.156, 8.176, 21.514], [1.258, 2.664, 19.284], [1.073, 9.174, 17.903], [9.908, 8.223, 23.477], [2.904, 8.225, 23.47], [8.154, 1.679, 23.092], [2.902, 2.977, 23.462], [3.02, 6.122, 16.005], [1.777, 2.528, 15.875], [9.903, 2.975, 23.468], [4.653, 0.206, 21.703], [3.061, 1.499, 19.178], [7.598, 1.028, 13.539], [9.794, 9.36, 19.844], [6.337, 6.766, 19.828], [4.742, 8.129, 19.399], [3.016, 5.435, 17.972], [4.656, 5.459, 21.699], [2.93, 9.328, 19.779], [6.401, 2.976, 23.458], [3.551, 1.2, 16.501], [2.902, 9.593, 21.996], [9.867, 0.116, 18.278], [2.909, 5.782, 23.516], [4.862, 6.716, 17.758], [8.156, 0.203, 21.708], [8.012, 4.115, 17.931], [8.691, 4.14, 14.038], [1.037, 1.214, 17.63], [2.903, 0.536, 23.518], [8.394, 1.386, 17.725], [1.152, 0.204, 21.709], [4.651, 2.932, 21.504], [6.403, 9.594, 21.996], [6.425, 9.288, 19.923], [6.405, 5.782, 23.515], [4.768, 9.469, 17.796], [8.159, 2.927, 21.506], [8.156, 5.456, 21.704], [8.156, 2.683, 19.29], [4.571, 2.807, 19.451], [4.652, 1.682, 23.088], [4.657, 6.929, 23.094], [9.904, 5.78, 23.52], [9.905, 4.342, 21.992], [3.397, 3.186, 14.838], [1.156, 6.927, 23.098], [1.048, 4.146, 14.475], [6.406, 8.224, 23.468], [2.934, 9.127, 15.957], [4.655, 8.181, 21.512], [6.401, 0.536, 23.516], [1.176, 7.832, 19.432], [6.344, 2.287, 15.833], [3.003, 6.819, 19.482], [7.992, 6.591, 17.983], [3.119, 5.055, 13.965], [1.124, 6.392, 17.902], [5.619, -0.486, 14.914], [9.923, 5.228, 16.133], [1.188, 7.615, 15.868], [1.695, 3.77, 17.598], [0.219, 9.119, 14.179], [3.769, 3.931, 12.121], [4.684, 4.145, 17.951], [9.935, 0.725, 14.039], [8.187, 9.815, 15.236], [5.805, 7.286, 12.02], [4.777, 7.736, 15.742], [8.088, 9.358, 17.77], [3.476, 0.204, 14.495], [6.331, 0.655, 17.062], [10.019, 4.037, 19.605], [6.59, 3.546, 14.106], [0.208, 8.138, 11.715]]}, "notes_on_the_results": {"known_limit": "Where our DFT code holds a lanthanide's 4f shell in the core, it uses pslibrary's PAW files with an added f projector. That projector was set by agreement with VASP, so a repeat in VASP isn't wholly independent. "}, "run_times": ["melt and quench of 2 cells with the learned potential PET-MAD, 64 runs (166 atoms): 2,069 to 6,482 s each on 4 vCPUs (AMD EPYC, Intel Xeon).", "r²SCAN relaxation in our DFT code, 128 runs (166 atoms): 449 to 12,205 s each on 16 vCPUs (AMD EPYC, Intel Xeon).", "HSE06 single point in our DFT code, 3 runs (166 atoms): 586 to 864 s each on 16 vCPUs (AMD EPYC, Intel Xeon)."]}